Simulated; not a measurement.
{"formula": "Mn2Nb3VO12", "space_group": "Pc", "property": "magnetic ground state among collinear orders", "method": {"name": "r²SCAN+U (U = 1.7 eV on Mn and 1 eV on V)", "program": "dft", "known_error": "On oxides and halides with a U in our tests, it told rightly whether a magnet has a net moment or is an antiferromagnet in 158 of 184, missed measured ordered moments by 0.3 μB on average, and gave an order to 10 of 11 that really have none. Its competing phases and elements may have used any of our builds. Put on one zero, their energies agreed within 0.13 meV per atom in nine of ten, but about one magnetic run in fifty ended in another state."}, "notes": ["The moments are spins alone, and a site's is that within a sphere whose radius is about 0.4 of its atom's shortest bond.", "A label such as Mn1 counts that element's sites, in the structure's order.", "In our tests on oxides of divalent Mn or Ni, the gap in r²SCAN with a U was mostly too narrow, by up to 1.8 eV."], "caution": "Some of these results are doubtful; see the notes after them.", "structure": {"cell": {"a": 5.011, "b": 14.291, "c": 5.754, "beta": 90.25}, "sites": [["Mn", "2a", 0, 0.2442, 0], ["Mn", "2a", 0.4949, 0.2437, 0.6364], ["Nb", "2a", 0.0051, 0.4104, 0.5025], ["Nb", "2a", 0.4891, 0.0834, 0.1425], ["Nb", "2a", 0.5058, 0.41, 0.1309], ["V", "2a", 0.9855, 0.0877, 0.5018], ["O", "2a", 0.1466, -0.0003, 0.1713], ["O", "2a", 0.1542, 0.3284, 0.703], ["O", "2a", 0.1849, 0.3464, 0.2186], ["O", "2a", 0.2844, 0.1472, 0.4174], ["O", "2a", 0.3314, 0.4948, 0.442], ["O", "2a", 0.3498, 0.1663, 0.9356], ["O", "2a", 0.6563, 0.3283, 0.9308], ["O", "2a", 0.6608, 0.0093, 0.4513], ["O", "2a", 0.6838, 0.3458, 0.4175], ["O", "2a", 0.8067, 0.1495, 0.2257], ["O", "2a", 0.8315, 0.4943, 0.1925], ["O", "2a", 0.851, 0.1611, 0.6928]], "relaxed_in": "r²SCAN+U (U = 1.7 eV on Mn and 1 eV on V)", "starting_structure": "a calculated one from the Open Quantum Materials Database"}, "values": {"magnetic_order": "ferromagnetic", "kind_of_order_is_decided_in_this_method": false, "net_moment_μB_per_formula_unit": 10.0, "magnetisation_T": 0.57, "site_moments_μB": {"Mn1": 4.16, "Mn2": 4.18, "Nb1": 0.04, "Nb2": 0.04, "Nb3": 0.04, "V": 0.17, "O12": -0.03}, "list_of_orders": [{"order": "spins opposed in none of the Mn1–Mn2 pairs at 3.25 Å, none at 7.44 Å and all at 7.77 Å", "energy_meV_per_magnetic_atom": -0.2}, {"order": "spins opposed in none of the Mn1–Mn2 pairs at 3.25 Å, all at 7.44 Å and all at 7.77 Å", "energy_meV_per_magnetic_atom": 0.0}, {"order": "parallel spins", "energy_meV_per_magnetic_atom": 0}, {"order": "spins opposed in all of the Mn1–Mn2 pairs at 3.25 Å, none at 7.44 Å and all at 7.77 Å", "energy_meV_per_magnetic_atom": 0.1}]}, "ground_state": {"method": "r²SCAN+U", "program": "dft", "energy_above_hull_meV_per_atom": 8}, "notes_on_the_results": {"notes": ["By their coarse meshes of k-points, the list's energies can be several meV off.", "The lowest orders that were compared lie within 1 meV per magnetic atom of each other, so in this method the crystal would order only below about 10 K, if at all, unless other pairs of spins couple more strongly.", "The magnetic order is undecided, since the lowest states are too close to rank with confidence. One of them has opposed spins and no net moment, and the values are for another.", "This is the lowest state found from 22 collinear starts. The list's distances and energies, per Mn, are from rougher runs with fewer k-points, on the structure relaxed from parallel spins. The differences below zero are too small for those runs to tell, and the lowest had no final run. The gap depends on the order: in r²SCAN+U and on the same k-points, another state, with opposed spins and no net moment, has a gap that is 0.20 eV wider. The list leaves out further states, from +0.1 up."]}}